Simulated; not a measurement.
{"formula": "CsEuS2", "space_group": "P6_3/mmc", "property": "magnetic ordering temperature, exchange couplings and magnons", "method": {"name": "r²SCAN+U (U = 5.4 eV on Eu) linear response, with a classical Monte Carlo", "program": "The DFT code and UppASD 6.0.2", "known_error": "Our tests had too few crystals with such spins to give its error."}, "notes": ["These values belong to the calculated collinear order, which may well not be the real one, and another order would have others.", "The spins are turned slightly, with all the electrons free to relax, and the energy is mapped on E = −Σ J e·e over pairs of unit vectors, so a positive J favours parallel spins.", "The response is on a k-mesh of 192 points, with 92 empty bands and a smearing of 0.05 eV.", "The Curie–Weiss temperature is much rougher than an ordering temperature, and can have the wrong sign where couplings compete.", "The remaining notes are on the crystal's structure and ground state.", "r²SCAN can make the volume of a compound of divalent Eu 5% too small. It also binds trivalent Eu too weakly, by about 0.6 eV for each Eu atom beyond its usual error, in our test against measurement."], "caution": "Some of these results are doubtful; see the notes after them.", "values": {"curie_temperature_K": null}, "structure": {"cell": {"a": 4.201, "c": 15.834}, "sites": [["Cs", "2c", "1/3", "2/3", 0.25], ["Eu", "2a", 0, 0, 0], ["S", "4f", "1/3", "2/3", 0.5917]], "relaxed_in": "r²SCAN+rVV10", "starting_structure": "a calculated one from the Materials Project"}, "ground_state": {"method": "r²SCAN+rVV10", "program": "dft", "energy_above_hull_meV_per_atom": 28, "magnetic_order": "ferromagnetic", "kind_of_order_is_decided_in_this_method": false}, "notes_on_the_results": {"notes": ["None of the figures below is given as a value, since its Eu has the moment of the trivalent ion, whose real orbital moment cancels its spin, so that the real crystal may lack the model's spins on Eu.", "In this calculation it is an insulator, with a gap of 0.43 eV. That is judged on a k-mesh, between whose points so narrow a gap may close. Its spins are Eu 5.99 μB, with what they induce around them. The moment on S (0.10 μB) counts as induced, and not as a spin.", "The chief couplings in meV, each with the first atom's number of such neighbours: Eu–Eu +0.20 (6 at 4.20 Å), −0.01 (6 at 7.28 Å), −0.03 (2 at 7.92 Å), −0.03 (6 at 8.40 Å).", "All of one atom's couplings add up to: Eu +0.79 meV. The model fades them out between 7 and 14 Å, and each sum is of the faded ones, though the chief couplings are given whole.", "Cooled in UppASD, the model ends in another collinear order, 0.14 meV per spin below this order. That gain is 26.1% of the cooled state's energy. In that state the Eu–Eu pairs at 8.96 Å that are parallel in this order have a mean cosine of −1.00, and the Eu–Eu pairs at 11.54 Å that are parallel in this order have a mean cosine of −1.00.", "In a classical Monte Carlo (UppASD) the cooled state orders at 2.5 K, against 4.1 K in mean field. That state isn't the collinear order that was calculated. Couplings from small turns may not hold so far from the calculated order, so they suggest only that turning some spins would lower it. The Curie–Weiss temperature is +3.1 K for these classical spins, and would be (S + 1)/S times that for quantum spins S with the same magnons.", "In our tests this response put near neighbours' couplings up to about 4 meV too far in favour of the order that it started from. With couplings as weak as these, that can decide whether the order is stable, and raise its temperature and its magnons' energies and speeds.", "The remaining notes are on the crystal's structure and ground state.", "Its Eu has a moment of about 6 μB, which marks it as trivalent, or nearly so. The real trivalent ion has no moment in its ground state, since its orbital moment, which is left out here, cancels its spin. r²SCAN+rVV10 also puts its one empty majority-spin 4f level at or just above the Fermi level, which closes any real gap or makes it far too narrow.", "The magnetic order is undecided, since the lowest states are too close to rank with confidence.", "r²SCAN puts europium's filled 4f states too high, which often closes a gap, and then makes its magnetic order unreliable. In that functional the crystal's electrons nearly fill whole bands, so the real one may well be a semiconductor.", "r²SCAN+rVV10 can choose the wrong magnetic order in a metal."]}, "run_times": {"this_property": ["r²SCAN+U single point (8 atoms, 98 k-points, spin-polarised, light settings): 12 s on 4 vCPUs (AMD EPYC).", "r²SCAN+U single point with exchange couplings (8 atoms, 192 k-points, spin-polarised): 93 s on 16 vCPUs (AMD EPYC).", "UppASD, classical Heisenberg Monte Carlo temperature scan with the model's ground state (2 spins and 98 couplings per cell, supercells of some thousands of spins): 40 s on 16 vCPUs (AMD EPYC).", "Together these used 36 vCPU-minutes."]}}